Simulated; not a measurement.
{"formula": "Mg4TaPt5", "space_group": "P4/mmm", "property": "orbital make-up of the electronic states", "method": {"name": "r²SCAN, with Löwdin's projections of the states", "program": "our DFT code", "known_error": "In our tests on 61 crystals, our DFT code and VASP agreed within 0.05 eV on a centre and 1 point on a share nine times in ten, but another choice of orbitals often changes a share by 10 to 60% of itself, and typically moves a centre by 0.1 eV, or by 0.3 for an early metal's d and 0.7 for a metal's p."}, "notes": ["Our DFT code projects the states on free atoms' orbitals, made orthogonal by Löwdin's method, and our own script averages over energy, so counts and shares are approximate.", "A shell's centre is the mean energy of the middle 80% of its filled states, over all its element's atoms, and its marks are the means around their 10% and 90% points. Its count includes its share of the bonds, so a formally empty shell has one too.", "Energies are from the Fermi level, and states are counted down to −12 eV, or −17 for Ta 5d. A shell may have gaps between its marks, so its centre is a mean and needn't be a level. Weight in a distant band can pull a mark far out, and the centre too.", "Densities of states are of both spins, and are converged to about 5%, except beside narrow peaks and in dips. Those at the Fermi level are averaged over about 0.1 eV, so beside a steep edge they take in its tail.", "These states are calculated without spin–orbit coupling, which would split Pt 5d and Ta 5d."], "caution": "Some of these results are doubtful; see the notes after them.", "values": {"filled_shells": {"Ta 5d": {"electrons_per_atom": 4.0, "centre_eV": -2.92, "lower_mark_eV": -6.0, "upper_mark_eV": -0.4}, "Pt 5d": {"electrons_per_atom": 9.3, "centre_eV": -3.52, "lower_mark_eV": -5.3, "upper_mark_eV": -1.8}}, "states_at_the_fermi_level_per_eV_per_atom": 0.34, "mean_states_per_eV_per_atom_in_ranges_from_the_fermi_level": {"−1.5 to 0 eV": 0.44, "−0.3 to 0 eV": 0.35, "0 to 0.3 eV": 0.31, "0 to 1.5 eV": 0.34}, "shares_at_the_fermi_level_percent": {"Pt 5d": 32, "Ta 5d": 28, "the rest": 40}, "states_at_the_fermi_level_per_eV_per_atom_of_its_element": {"Ta 5d": 0.95, "Pt 5d": 0.22}}, "structure": {"cell": {"a": 2.923, "c": 18.283}, "sites": [["Mg", "2g", 0, 0, 0.2071], ["Mg", "2g", 0, 0, 0.4021], ["Ta", "1a", 0, 0, 0], ["Pt", "1d", 0.5, 0.5, 0.5], ["Pt", "2h", 0.5, 0.5, 0.1033], ["Pt", "2h", 0.5, 0.5, 0.3041]], "relaxed_in": "r²SCAN", "starting_structure": "a calculated one from the Alexandria database"}, "ground_state": {"method": "r²SCAN", "program": "our DFT code", "energy_above_hull_meV_per_atom": 11, "magnetic_order": "none"}, "notes_on_the_results": {"notes": ["Within 1.5 eV of the Fermi level the density of states, per eV and atom and averaged over about 0.1 eV, is highest (0.53) at the lower end of that range. Within 1.5 eV of the Fermi level it is lowest (0.27) at +0.35 eV.", "The rest of the states lies in shells that aren't named, such as most elements' outer s, or in no orbital, as between the atoms. At the Fermi level it is so large that the named shells are a poor description. Most metals' empty p shells aren't projected on, so their neighbours' counts and shares take in part of that weight."]}, "run_times": {"this_property": ["Our DFT code, r²SCAN single point with density of states (10 atoms, 432 k-points, 1,936-point k-mesh for the density of states): 18 s on 16 vCPUs (AMD EPYC)."]}}